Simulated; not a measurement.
{"material": "amorphous As₃₂S₆₃Se₅", "family": "infrared chalcogenide glasses", "design": {"base": "S", "second": "As", "second_percent": 32, "third": "Se", "third_percent": 5, "fourth": null, "fourth_percent": 0}, "nominal_atomic_percent": {"As": 32.0, "S": 63.0, "Se": 5.0}, "method": "One cell of this glass, which learned potentials quenched from the melt and DFT then relaxed. One cell's values scatter about the glass's. The melts were cooled under a load, which was chosen to bring six trial glasses near their measured densities. So fast a quench leaves more disorder than a real glass has, and the composition may really crystallise or unmix. VASP then calculated the cells in r²SCAN+rVV10 at one k-point, without spin. A cell counts as relaxed if no force is over 0.15 eV/Å. A learned potential proposes how the ions follow a strain or a field, and directions in which it slides are pinned. That can leave one cell's modulus a fifth too high. The moduli are Voigt's averages, an upper bound. Neighbours are counted within 0.4 Å of the sum of their covalent radii but not across four-membered rings, and their means are over the atoms. The mean bond length averages each kind of bond's median. The formation energy is from the elements' crystals and molecules, whose runs had their own cutoff and k-meshes, with no correction. The electrons' responses are plain r²SCAN's. The spectrum is of independent electrons on a finer mesh, with the empty bands raised by HSE06's shift. Tauc's line is fitted where α is 100,000 to 400,000 per cm. The index is at 1550 nm, from that spectrum alone. The index leaves out the defects' absorption, below the Tauc gap or under 0.25 eV in r²SCAN. A nearly gapless cell's index can be a fifth from the others'.", "check_against_measurements": {"summary": "Against measurements on chalcogenide films and glasses, this method's mean error, and its root-mean-square error in a change, were: density 3% low and 4% (32 cases, and 1 with no value); Young's modulus 14% low and 20% (32 cases); index 7% high and 11% (18 cases); dielectric constant κ 4% high and 24% (8 cases, and 2 with no value); Tauc gap 22% low and 29% (27 cases). Over amorphous materials of all sorts, they were 1% high and 2% for 50 bond lengths, and 1% high and 13% for 53 coordination numbers. Between like materials the Tauc gap did no better than predicting no change. There were too few cases to judge dielectric constant κ. No formation energy or thermal conductivity was compared.", "properties": {"density": {"bar": "met", "least_change_taken_as_resolved": "10%"}, "Young's modulus": {"bar": "missed, with an error in a change of 20%, against a bar of 13% and 44% for predicting no change", "least_change_taken_as_resolved": "22%"}, "refractive index": {"bar": "missed, with an error in a change of 11%, against a bar of 3.5% and 22% for predicting no change", "least_change_taken_as_resolved": "13%"}, "mean bond length": {"bar": "missed, with an error in a change of 2.7% among films, against a bar of 2% and 22% for predicting no change", "least_change_taken_as_resolved": "4%"}, "mean coordination number": {"bar": "missed, with an error in a change of 13% (15% among films), against a bar of 10% and 69% for predicting no change", "least_change_taken_as_resolved": "17%"}}, "failed": {"Tauc gap, between like materials": "an error in a change of 29%, against a bar of 9% and 24% for predicting no change"}}, "atoms_in_the_cell": {"As": 32, "S": 63, "Se": 5}, "density_g_per_cm3": 2.968, "youngs_modulus_gpa": 13.533, "mean_coordination": 2.32, "mean_bond_length_angstrom": 2.253, "formation_energy_ev_per_atom": -0.024, "static_dielectric_constant": 9.867, "refractive_index": 2.429, "tauc_gap_ev": 1.882, "bulk_modulus_gpa": 10.479, "shear_modulus_gpa": 5.267, "electronic_dielectric_constant": 5.84, "hse06_gap_between_levels_at_gamma_ev": 1.571, "failures": [], "structure_from_the_learned_potential": {"cubic_cell_side_angstrom": 13.772, "positions_angstrom": {"As": [[9.483, 7.115, 7.288], [1.325, 6.278, 9.113], [4.415, 12.038, 4.562], [0.591, 4.43, 4.423], [2.758, 8.618, 6.845], [10.551, 5.839, 1.612], [4.481, 5.055, 7.975], [6.143, 8.877, 6.637], [13.429, 0.951, 4.007], [10.995, 2.82, 2.259], [3.913, 1.69, 8.707], [13.468, 12.104, 0.611], [1.623, 13.474, 11.845], [6.28, 12.335, 0.472], [11.016, 9.279, 2.21], [11.989, 7.33, 7.158], [12.911, 1.7, 10.577], [7.545, 9.688, 12.196], [9.533, 9.93, 9.119], [3.514, 3.074, 3.047], [7.317, 4.105, 10.028], [7.834, 11.247, 5.345], [0.288, 11.941, 7.901], [9.358, 13.171, 9.659], [2.961, 11.31, 1.746], [12.824, 10.816, 5.048], [8.731, 0.475, 1.696], [12.663, 7.853, 13.199], [3.275, 5.913, 0.739], [9.193, 1.813, 12.315], [1.02, 3.004, 13.178], [5.875, 5.54, 3.42]], "S": [[10.335, 0.567, 13.763], [3.756, 10.134, 3.505], [6.602, 0.866, 10.575], [0.597, 10.659, 12.707], [6.786, 0.76, 0.578], [4.794, 11.443, 11.372], [6.833, 0.269, 6.956], [5.741, 2.665, 11.002], [8.547, 1.235, 7.23], [8.718, 2.652, 2.272], [0.912, 8.895, 13.624], [1.32, 2.97, 6.01], [12.38, 5.063, 7.289], [3.018, 5.738, 12.27], [5.226, 9.679, 12.315], [5.168, 2.955, 7.372], [7.892, 11.867, 12.685], [13.227, 13.309, 11.062], [5.714, 13.747, 8.953], [7.404, 9.13, 4.741], [11.895, 10.585, 7.021], [5.628, 3.316, 3.777], [9.419, 7.666, 2.28], [12.609, 2.713, 12.558], [10.39, 1.378, 10.382], [6.689, 5.477, 1.295], [4.442, 12.78, 12.879], [5.972, 5.811, 9.576], [5.086, 10.82, 6.73], [10.728, 11.515, 10.254], [3.646, 8.409, 8.947], [5.39, 6.845, 0.52], [7.906, 5.676, 4.359], [2.549, 12.466, 8.568], [6.568, 12.431, 3.898], [11.008, 4.709, 3.54], [13.364, 1.899, 6.097], [7.521, 4.664, 6.147], [7.45, 9.937, 9.945], [1.023, 11.697, 5.779], [0.39, 9.806, 8.843], [0.695, 11.32, 2.406], [3.762, 3.713, 0.842], [13.087, 5.112, 9.204], [1.196, 0.037, 0.266], [10.022, 13.557, 7.512], [9.756, 11.613, 4.144], [11.172, 1.153, 3.787], [0.298, 2.789, 2.819], [3.767, 13.243, 2.47], [12.083, 7.575, 4.918], [10.615, 8.325, 10.291], [1.449, 6.656, 6.921], [9.375, 4.856, 6.962], [11.241, 9.525, 13.727], [9.547, 6.743, 9.536], [4.472, 7.568, 5.79], [13.764, 8.71, 4.716], [7.932, 4.986, 12.034], [1.049, 5.143, 12.288], [2.698, 5.035, 3.87], [1.89, 1.935, 11.333], [9.501, 10.995, 2.198]], "Se": [[2.221, 9.754, 10.067], [12.825, 6.653, 1.503], [2.679, 4.251, 9.316], [2.917, 0.305, 7.05], [9.964, 4.139, 12.246]]}}, "structure_relaxed_by_dft": {"cubic_cell_side_angstrom": 13.912, "positions_angstrom": {"As": [[9.473, 7.079, 7.337], [1.428, 6.32, 9.226], [4.568, 12.152, 4.68], [0.653, 4.583, 4.451], [2.849, 8.722, 7.034], [10.91, 5.825, 1.607], [4.482, 4.957, 7.911], [6.244, 9.062, 6.761], [13.711, 1.098, 3.931], [11.116, 2.827, 2.267], [3.806, 1.682, 8.728], [13.692, 12.246, 0.767], [1.601, 13.613, 12.075], [6.25, 12.528, 0.52], [11.144, 9.298, 2.201], [11.973, 7.42, 7.281], [13.109, 1.66, 10.737], [7.571, 9.891, 12.31], [9.572, 10.106, 9.209], [3.533, 3.211, 3.105], [7.275, 3.984, 10.058], [7.983, 11.319, 5.364], [0.175, 11.99, 7.985], [9.508, 13.325, 9.811], [3.128, 11.374, 1.826], [12.97, 10.953, 5.074], [8.818, 0.468, 1.667], [13.013, 7.971, 13.435], [3.268, 5.983, 0.687], [9.257, 1.806, 12.398], [1.004, 3.07, 13.255], [6.01, 5.618, 3.436]], "S": [[10.42, 0.623, 13.881], [3.876, 10.252, 3.657], [6.593, 0.792, 10.603], [0.679, 10.827, 12.986], [6.853, 0.801, 0.602], [4.802, 11.63, 11.528], [6.78, 0.124, 7.106], [5.667, 2.579, 10.976], [8.472, 1.14, 7.382], [8.847, 2.6, 2.404], [1.094, 9.093, 13.902], [1.311, 3.104, 6.046], [12.514, 5.178, 7.437], [3.071, 5.751, 12.348], [5.254, 9.832, 12.395], [5.134, 2.847, 7.361], [7.883, 12.066, 12.808], [13.33, 13.424, 11.327], [5.79, 13.679, 9.033], [7.448, 9.194, 4.816], [11.973, 10.848, 7.038], [5.662, 3.4, 3.792], [9.612, 7.619, 2.106], [12.729, 2.806, 12.664], [10.588, 1.367, 10.537], [6.694, 5.573, 1.262], [4.392, 12.897, 13.093], [6.046, 5.749, 9.411], [5.12, 11.018, 6.743], [10.846, 11.631, 10.374], [3.695, 8.602, 9.141], [5.4, 6.978, 0.581], [8.096, 5.583, 4.27], [2.514, 12.646, 8.67], [6.699, 12.492, 3.915], [11.216, 4.704, 3.568], [13.48, 2.075, 5.999], [7.662, 4.593, 6.066], [7.496, 10.158, 10.045], [1.023, 11.758, 5.901], [0.379, 9.887, 8.96], [0.868, 11.516, 2.535], [3.805, 3.811, 0.877], [13.271, 5.284, 9.317], [1.166, 0.137, 0.343], [9.993, 13.639, 7.609], [9.876, 11.626, 4.126], [11.437, 1.087, 3.692], [0.361, 2.989, 2.784], [3.995, 13.334, 2.359], [12.074, 7.704, 5.042], [10.632, 8.413, 10.311], [1.532, 6.752, 7.061], [9.451, 4.819, 7.001], [11.506, 9.609, 13.878], [9.456, 6.897, 9.632], [4.598, 7.658, 6.029], [13.801, 8.772, 4.872], [7.833, 4.899, 12.073], [1.1, 5.18, 12.289], [2.77, 5.193, 3.915], [1.873, 1.903, 11.444], [9.589, 10.984, 2.201]], "Se": [[2.168, 9.913, 10.217], [13.123, 6.818, 1.64], [2.742, 4.209, 9.4], [2.69, 0.35, 7.15], [9.901, 4.168, 12.307]]}}, "run_times": ["melt and quench on a learned NEP in LAMMPS, and an anneal on PET-MAD-S 1.6, 6 runs (100 atoms): 722 to 1,565 s each on 4 vCPUs (AMD EPYC, Intel Xeon).", "r²SCAN+rVV10 relaxation in VASP, 6 runs (100 atoms): 916 to 4,381 s each on 16 vCPUs (AMD EPYC, Intel Xeon).", "r²SCAN response to a field in VASP, 3 runs (100 atoms): 852 to 4,951 s each on 16 vCPUs (AMD EPYC, Intel Xeon).", "r²SCAN+rVV10 force constants in VASP, 2 runs (100 atoms): 557 to 943 s each on 16 vCPUs (AMD EPYC).", "r²SCAN+rVV10 elastic constants in VASP, 4 runs (100 atoms): 800 to 2,419 s each on 16 vCPUs (AMD EPYC, Intel Xeon).", "HSE06 levels in VASP, 4 runs (100 atoms): 175 to 1,424 s each on 16 vCPUs (AMD EPYC, Intel Xeon).", "r²SCAN optical spectrum in VASP, 4 runs (100 atoms): 330 to 988 s each on 16 vCPUs (AMD EPYC, Intel Xeon).", "r²SCAN+rVV10 force constants in VASP, with no result: 273 s on 16 vCPUs (AMD EPYC).", "r²SCAN+rVV10 elastic constants in VASP, with no result, 2 runs: 800 to 1,642 s each on 16 vCPUs (AMD EPYC, Intel Xeon).", "r²SCAN response to a field in VASP, with no result: 125 s on 16 vCPUs (AMD EPYC)."]}